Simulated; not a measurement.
{"title": "The resistivity that dilute N adds to LuSi", "method": "Plane-wave PAW DFT in our DFT code, at 570 eV with a Fermi–Dirac smearing of 0.1 eV. In a small cell of 64 sites, r²SCAN relaxed each defect from one or more shaken starts with no symmetry, and the lowest end was searched for lower electronic and magnetic states in each functional but LAK, which is run without spin, and only where r²SCAN finds no moment. A moment that gains under 0.01 eV is dropped. That form, and up to two within 0.2 eV of it, were then relaxed with their symmetry held in a large cell of 192 sites at the crystal's own lattice, which chose between them. The resistivity is that of a lone defect in the infinite metal, to all orders in the large cell's self-consistent potential (on 3×3×3 k-points), and is averaged over its equivalent sites and orientations. One at.% is one defect for each 100 of the crystal's atoms. At the Lu site, a separate search in that small cell began with the guest in holes beside the empty site, or in the place of an unlike neighbour that had moved onto it. A few of its lowest new ends were further starts, and were ranked in the large cell too. One is taken if it's lower by about 0.02 eV or more. PBEsol, RPBE and LAK take the same structure, scaled to their own volume of the crystal. It's the cold, dilute limit, with no phonons, clusters or Kondo effect, and with no spin–orbit coupling unless that is named.", "our tests": "In our r²SCAN tests on about ten symmetric defects in six good metals, a denser mesh or a smearing of 0.04 eV changed the resistivity by at most 2%, and a cell of half the size by at most 4% (or 5% for one very weak scatterer). On 28 impurities' places, about twice as many fresh starts of the same kinds found nothing lower by more than about 0.01 eV, but other kinds of start often did. The functionals' spread is no bound on the error. Every guest between the sites also had a separate search, which began with it in a host atom's place. That found a lower form for about one in twelve, all in compounds, and their records give that form or tell of it. About half of all the guests between the sites also had a wider search in VASP, which led to a form lower than ours for about 4% of them, so some of the rest probably have one too. Where H, B, C, N, O, F, P, S, Cl or Ar stands for a host atom, it was also searched from farther off that site. That found a lower form or pair at about one site in five, as their records say. Other guests had that search only in a few roomy hosts. About 600 of the searched sites also had a wider search in VASP, which led to a still lower form or pair at about 4% of them, so some of the rest probably have one too.", "lab check": "This method passed its lab check on elemental metals. The main method differed from the measured residual resistivities of 67 solutes and vacancies, in 12 elemental metals, by 30% on average, where our limit for passing is 35%. The 6 vacancies were off by a factor of 1.6 on average (5 too high), and the 12 solutes in cobalt by a factor of 1.6 on average (11 too low). The worst was a magnetic solute, too low by a factor of 4.9 in r²SCAN, but within a quarter in three other functionals. The main method differed from 6 less certain values, among them Ru's only two, by a factor of 2.3 on average. We found no measurement for Rh, Ir or a compound.", "host": {"formula": "LuSi", "structure": "CrB type", "space group": "Cmcm (63)", "a, b and c in r²SCAN, Å": [4.134, 10.233, 3.75]}, "defects": [{"defect": "N between the sites", "the added resistivity in the dilute limit, in µΩ·cm per at.%, as a mean over directions": {"r²SCAN": 33.8, "PBEsol": 32.9, "RPBE": 33.4, "LAK": 33.6}, "the methods' range, as % of their mean": 3, "that resistivity along each axis, in r²SCAN": {"a": 49.1, "b": 43.3, "c": 8.97}, "that resistivity from the small cell, in r²SCAN": {"relaxed": 33.9}, "the relaxed defect, in r²SCAN": {"nearest atoms' distances from it, Å (and those of their sites in the perfect crystal)": ["1 Si at 1.95 (2.08)", "2 Lu at 2.21 (2.17)", "1 Lu at 2.25 (2.30)", "1 Lu at 2.41 (2.64)"], "largest move of a host atom, Å": 0.24, "swelling of the crystal at a fixed number of sites, Å³, from the stress": 5.1, "Bader charge, e": -1.92, "host atoms' median Bader charges, e": {"Lu": 1.46, "Si": -1.46}}, "search": {"starts": 7, "of which ended in this form": 2, "next lowest ends, in r²SCAN": [{"eV higher, in the small cell": 0.49, "nearest atoms": {"Si": 1, "Lu": 1}, "shortest distance, Å": 1.69}, {"eV higher, in the small cell": 0.75, "nearest atoms": {"Si": 1, "Lu": 3}, "shortest distance, Å": 1.75}, {"eV higher, in the small cell": 1.44, "nearest atoms": {"Si": 2}, "shortest distance, Å": 1.72}]}}, {"defect": "N in a hole 2.1 Å from a vacancy on the Lu site", "the added resistivity in the dilute limit, in µΩ·cm per at.%, as a mean over directions": {"r²SCAN": 66.2, "PBEsol": 64.0, "RPBE": 64.2, "LAK": 65.3}, "the methods' range, as % of their mean": 3, "that resistivity along each axis, in r²SCAN": {"a": 108.0, "b": 73.7, "c": 17.2}, "that resistivity from the small cell, in r²SCAN": {"relaxed": 68.6, "with the host's atoms left on their sites": 70.0}, "the relaxed defect, in r²SCAN": {"nearest atoms' distances from it, Å (and those of their sites in the perfect crystal)": ["2 Si at 1.92 (2.20)", "1 Lu at 2.24 (2.14)", "2 Lu at 2.35 (2.55)"], "largest move of a host atom, Å": 0.33, "distance from the site's middle, Å": 2.13, "swelling of the crystal at a fixed number of sites, Å³, from the stress": 0.2, "Bader charge, e": -2.07, "host atoms' median Bader charges, e": {"Lu": 1.46, "Si": -1.46}}, "search": {"starts": 12, "of which ended in this form": 1, "next lowest ends, in r²SCAN": [{"eV higher, in the large cell": 0.12, "nearest atoms": {"Si": 2, "Lu": 3}, "shortest distance, Å": 1.93}, {"eV higher, in the large cell": 0.69, "nearest atoms": {"Si": 1, "Lu": 2}, "shortest distance, Å": 1.71}, {"eV higher, in the large cell": 0.71, "nearest atoms": {"Si": 1}, "shortest distance, Å": 1.71}]}, "doubts": ["Some of these results are doubtful; see the notes after them."], "notes_on_the_results": {"doubts": ["In r²SCAN it lies 0.3 eV above two separate defects, N between the sites and a vacancy on the Lu site, so it's probably only metastable against parting into those."]}}, {"defect": "N bound to a vacancy on the Si site", "the added resistivity in the dilute limit, in µΩ·cm per at.%, as a mean over directions": {"r²SCAN": 60.7, "PBEsol": 58.8, "RPBE": 58.7, "LAK": 59.7}, "the methods' range, as % of their mean": 3, "that resistivity along each axis, in r²SCAN": {"a": 95.6, "b": 71.1, "c": 15.6}, "that resistivity from the small cell, in r²SCAN": {"relaxed": 59.6, "with the host's atoms left on their sites": 48.5}, "the relaxed defect, in r²SCAN": {"nearest atoms' distances from it, Å (and those of their sites in the perfect crystal)": ["1 Lu at 2.11 (1.94)", "4 Lu at 2.44 (2.81)"], "largest move of a host atom, Å": 0.37, "distance from the site's middle, Å": 0.93, "swelling of the crystal at a fixed number of sites, Å³, from the stress": -1.8, "Bader charge, e": -1.84, "host atoms' median Bader charges, e": {"Lu": 1.46, "Si": -1.46}}, "search": {"starts": 7, "of which ended in this form": 4, "next lowest ends, in r²SCAN": [{"eV higher, in the small cell": 0.47, "nearest atoms": {"Si": 1, "Lu": 3}, "shortest distance, Å": 1.99}]}}], "where it sits": {"about": "Each place's energy over the lowest one's, in eV, with any host atom that it replaces returned to the crystal. Vibrations are left out, and this doesn't say how much dissolves. The energies depend on the host's chemical potentials, and are given at the two outer bounds, where one of its own point defects costs nothing. A compound that forms a second phase first can stop an eV or more short of either. A functional is left out if those defects lack it, or if in it they would form by themselves. A place that is lowest at both bounds is lowest at any composition, and otherwise these don't settle it.", "at the bound that is rich in Lu": {"between the sites": {"r²SCAN": 0.89, "PBEsol": 0.76, "RPBE": 0.72}, "in a hole 2.1 Å from a vacancy on the Lu site": {"r²SCAN": 5.41, "PBEsol": 5.53, "RPBE": 4.66}, "bound to a vacancy on the Si site": {"r²SCAN": 0.0, "PBEsol": 0.0, "RPBE": 0.0}}, "at the bound that is rich in Si": {"between the sites": {"r²SCAN": 0.0, "PBEsol": 0.0, "RPBE": 0.0}, "in a hole 2.1 Å from a vacancy on the Lu site": {"r²SCAN": 0.96, "PBEsol": 1.22, "RPBE": 0.86}, "bound to a vacancy on the Si site": {"r²SCAN": 2.67, "PBEsol": 2.78, "RPBE": 2.36}}, "halfway between those": {"between the sites": {"r²SCAN": 0.0, "PBEsol": 0.0, "RPBE": 0.0}, "in a hole 2.1 Å from a vacancy on the Lu site": {"r²SCAN": 2.74, "PBEsol": 2.99, "RPBE": 2.4}, "bound to a vacancy on the Si site": {"r²SCAN": 0.89, "PBEsol": 1.01, "RPBE": 0.82}}}, "series": ["The resistivity of N between the sites in conductors for wiring", "The resistivity of foreign atoms between the sites of LuSi", "The resistivity of N in place of an atom in conductors for wiring", "The resistivity of foreign atoms on the Lu site of LuSi", "The resistivity of foreign atoms on the Si site of LuSi"], "structures, in r²SCAN": {"crystal": {"primitive vectors, Å": [[0.0, 0.0, -3.7496], [-4.1341, 0.0, 0.0], [-2.0671, 5.1165, 0.0]], "atoms, Å": ["Lu -4.1341 1.4368 -2.8122", "Lu -2.0671 3.6797 -0.9374", "Si -4.1341 4.3125 -2.8122", "Si -2.0671 0.804 -0.9374"], "supercell, in primitive vectors": [[0, -4, 0], [3, 1, 2], [-3, 1, 2]]}, "N between the sites": {"place in the crystal, Å": [-4.134, 3.042, -0.714], "nearest atoms, from there": ["N 0 0 0", "Si 0 1.218 1.521", "Lu -2.116 0.598 -0.233", "Lu 2.116 0.598 -0.233", "Lu 0 -1.616 1.563", "Lu 0 -1.486 -1.892", "Si 0 1.398 -2.139", "Si 0 2.992 -0.254", "Si -2.155 -2.35 -0.214", "Si 2.155 -2.35 -0.214", "Lu -2.032 0.643 3.488", "Lu 2.032 0.643 3.488", "Lu 2.05 3.48 1.638", "Lu -2.05 3.48 1.638", "Lu 0 -4.485 -0.219", "Lu -2.053 0.647 -3.952", "Lu 2.053 0.647 -3.952", "Si 0 2.907 3.545", "Lu 2.074 3.514 -2.104", "Lu -2.074 3.514 -2.104", "Si -4.148 1.274 1.659", "Si 4.148 1.274 1.659", "Si -2.069 -2.24 3.51", "Si 2.069 -2.24 3.51", "Si 2.086 -3.888 1.666", "Si -2.086 -3.888 1.666"]}, "N in a hole 2.1 Å from a vacancy on the Lu site": {"place of the site that lost its atom, Å": [-4.134, 1.437, -2.812], "nearest atoms, from there": ["N -2.063 0.52 0", "Si -1.951 -0.59 -1.567", "Si -1.951 -0.59 1.567", "Si 2.018 -0.66 -1.837", "Si 2.018 -0.66 1.837", "Si 0.079 3.038 0", "Si 2.08 -2.242 0", "Si -2.078 -2.435 0", "Lu -0.006 -2.835 1.859", "Lu -0.006 -2.835 -1.859", "Lu -2.031 2.164 -1.672", "Lu -2.031 2.164 1.672", "Lu 2.064 2.23 -1.856", "Lu 2.064 2.23 1.856", "Lu -0.05 -0.012 -3.704", "Lu -0.05 -0.012 3.704", "Lu 4.158 -0.012 0", "Lu -4.247 0.029 0", "Si -0.012 2.864 -3.698", "Si -0.012 2.864 3.698", "Si 2.072 -2.238 3.738", "Si 2.072 -2.238 -3.738", "Si -2.065 -2.257 3.754", "Si -2.065 -2.257 -3.754", "Si 0.011 4.529 1.88", "Si 0.011 4.529 -1.88", "Si 4.131 2.867 0", "Si -4.211 2.986 0"]}, "N bound to a vacancy on the Si site": {"place in the crystal, Å": [-4.134, 4.312, -2.812], "nearest atoms, from there": ["N 0 -0.934 0", "Lu -1.759 -0.651 -1.663", "Lu 1.759 -0.651 -1.663", "Lu -1.759 -0.651 1.663", "Lu 1.759 -0.651 1.663", "Si 0 1.704 1.912", "Si 0 1.704 -1.912", "Lu 0 -3.046 0", "Lu 2.036 2.31 0", "Lu -2.036 2.31 0", "Si 0 0.05 -3.771", "Si 0 0.05 3.771", "Si -4.02 0 0", "Si 4.02 0 0", "Si -2.061 -3.543 -1.872", "Si 2.061 -3.543 -1.872", "Si -2.061 -3.543 1.872", "Si 2.061 -3.543 1.872", "Lu 0 -2.888 -3.781", "Lu 0 -2.888 3.781", "Si -4.092 1.609 1.867", "Si 4.092 1.609 1.867", "Si -4.092 1.609 -1.867", "Si 4.092 1.609 -1.867"]}}, "run_times": ["r²SCAN relaxation of the perfect crystal in our DFT code (4 atoms): 30 s on 8 vCPUs (AMD EPYC).", "r²SCAN relaxations from several starts, without symmetry, in our DFT code, 5 runs (64 to 65 atoms): 438 to 3,792 s each on 16 vCPUs (AMD EPYC, Intel Xeon 6975P-C, Intel Xeon Platinum 8488C).", "r²SCAN search for lower electronic states in our DFT code, 3 runs (64 to 65 atoms): 600 to 1,084 s each on 16 vCPUs (Intel Xeon, Intel Xeon 6975P-C).", "PBEsol stresses of the perfect crystal, for its volume, in our DFT code (4 atoms): 55 s on 8 vCPUs (AMD EPYC).", "PBEsol search for lower electronic states in our DFT code, 3 runs (64 to 65 atoms): 186 to 694 s each on 16 vCPUs (AMD EPYC 9R45, Intel Xeon, Intel Xeon 6975P-C).", "RPBE stresses of the perfect crystal, for its volume, in our DFT code (4 atoms): 52 s on 8 vCPUs (AMD EPYC).", "RPBE search for lower electronic states in our DFT code, in which at least one calculation stopped for want of memory: 293 s on 16 vCPUs (AMD EPYC).", "RPBE search for lower electronic states in our DFT code (65 atoms): 21 s on one H100.", "r²SCAN relaxation in our DFT code, in which at least one calculation stopped for want of memory, 7 runs: 112 to 2,548 s each on 16 vCPUs (AMD EPYC, AMD EPYC 9R45, Intel Xeon).", "r²SCAN relaxation in our DFT code, 7 runs (192 to 193 atoms): 32 to 61 s each on one H100.", "r²SCAN residual resistivity in our DFT code, in which at least one calculation stopped for want of memory, 2 runs: 148 to 264 s each on 16 vCPUs (AMD EPYC 9755, Intel Xeon).", "r²SCAN residual resistivity in our DFT code, 2 runs (192 to 193 atoms): 36 to 41 s each on one H100.", "PBEsol residual resistivity in our DFT code, in which at least one calculation stopped for want of memory, 2 runs: 189 to 441 s each on 16 vCPUs (Intel Xeon, Intel Xeon 6975P-C).", "PBEsol residual resistivity in our DFT code, 2 runs (192 to 193 atoms): 30 to 45 s each on one H100.", "RPBE residual resistivity in our DFT code, in which at least one calculation stopped for want of memory, 2 runs: 101 to 102 s each on 16 vCPUs (AMD EPYC, Intel Xeon).", "RPBE residual resistivity in our DFT code, 2 runs (192 to 193 atoms): 30 to 32 s each on one H100.", "LAK stresses of the perfect crystal, for its volume, in our DFT code (4 atoms): 60 s on 8 vCPUs (AMD EPYC).", "LAK residual resistivity in our DFT code, in which at least one calculation stopped for want of memory, 3 runs: 91 to 229 s each on 16 vCPUs (AMD EPYC, AMD EPYC 9R45, Intel Xeon).", "LAK residual resistivity in our DFT code, 3 runs (192 to 193 atoms): 33 to 43 s each on one H100.", "r²SCAN residual resistivity in our DFT code, 6 runs (64 to 192 atoms): 140 to 1,808 s each on 16 vCPUs (AMD EPYC, Intel Xeon).", "r²SCAN single point on the perfect supercell in our DFT code, 2 runs (64 to 192 atoms): 26 to 325 s each on 16 vCPUs (AMD EPYC, Intel Xeon).", "PBEsol single point on the perfect supercell in our DFT code (192 atoms): 92 s on 16 vCPUs (Intel Xeon 6975P-C).", "RPBE single point on the perfect supercell in our DFT code (192 atoms): 166 s on 16 vCPUs (AMD EPYC 9755).", "r²SCAN stresses of the perfect crystal, for its volume, in our DFT code (4 atoms): 90 s on 8 vCPUs (AMD EPYC).", "RPBE search for lower electronic states in our DFT code, 2 runs (64 atoms): 577 to 867 s each on 16 vCPUs (AMD EPYC, AMD EPYC 9755).", "PBEsol residual resistivity in our DFT code (192 atoms): 428 s on 16 vCPUs (AMD EPYC).", "RPBE residual resistivity in our DFT code (192 atoms): 1,706 s on 16 vCPUs (Intel Xeon)."]}